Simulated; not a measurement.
{"material": "amorphous Si₉₁B₉ oxynitride with 71% N", "family": "silicate glasses and oxynitrides", "design": {"base": "Si", "second": "B", "second_percent": 9, "third": null, "third_percent": 0, "fourth": null, "fourth_percent": 0, "nitrogen": 71}, "nominal_atomic_percent": {"B": 3.68, "N": 41.94, "O": 17.13, "Si": 37.25}, "method": "One cell of this glass, which learned potentials quenched from the melt and DFT then relaxed. One cell's values scatter about the glass's. Springs kept the hot anions from pairing. So fast a quench leaves more disorder than a real glass has, and the composition may really crystallise or unmix. VASP then calculated the cells in r²SCAN+rVV10 at one k-point, without spin. A learned potential proposes how the ions follow a strain or a field, and directions in which it slides are pinned. That can leave one cell's modulus a fifth too high. The moduli are Voigt's averages, an upper bound. Neighbours are counted within 1.32 times the cation's usual distance to its three nearest anions, and their means are over the cations. The mean bond length averages each kind of bond's median. The formation energy is from the elements' crystals and molecules, with no correction. The electrons' responses are plain r²SCAN's. The spectrum is of independent electrons on a finer mesh, with the empty bands raised by HSE06's shift. Tauc's line is fitted where α is 30,000 to 200,000 per cm, and no gap is given where it ends well below the cells' lowest transitions. The index is at 633 nm, from ε∞ in a finite field, with that spectrum's dispersion.", "check_against_measurements": {"summary": "Against measurements on dense films and bulk glasses of oxides and oxynitrides, this method's mean error, and its root-mean-square error in a change, were: density 1% low and 5% (45 cases); Young's modulus 18% low and 21% (29 cases); index 1% high and 3% (34 cases); dielectric constant κ 3% low and 37% (76 cases); Tauc gap 13% low and 23% (31 cases, and 1 with no value). Over amorphous materials of all sorts, they were 1% high and 2% for 50 bond lengths, and 1% high and 13% for 53 coordination numbers. No formation energy or thermal conductivity was compared.", "properties": {"density": {"bar": "met", "least_change_taken_as_resolved": "12%"}, "Young's modulus": {"bar": "missed, with an error in a change of 21% (23% among films), against a bar of 11% and 64% for predicting no change", "least_change_taken_as_resolved": "26%"}, "refractive index": {"bar": "missed, with an error in a change of 4.1% among films, against a bar of 3.5% and 19% for predicting no change", "least_change_taken_as_resolved": "7%"}, "dielectric constant κ": {"bar": "missed, with an error in a change of 37% (45% among films), against a bar of 15% and 90% for predicting no change", "least_change_taken_as_resolved": "57%"}, "Tauc gap": {"bar": "missed, with an error in a change of 23%, against a bar of 9% and 39% for predicting no change", "least_change_taken_as_resolved": "26%"}, "mean bond length": {"bar": "missed, with an error in a change of 2.7% among films, against a bar of 2% and 22% for predicting no change", "least_change_taken_as_resolved": "4%"}, "mean coordination number": {"bar": "missed, with an error in a change of 13% (15% among films), against a bar of 10% and 69% for predicting no change", "least_change_taken_as_resolved": "17%"}}}, "caution": "Some of these results are doubtful; see the notes after them.", "atoms_in_the_cell": {"B": 4, "N": 42, "O": 17, "Si": 37}, "density_g_per_cm3": 2.954, "youngs_modulus_gpa": 221.789, "mean_coordination": 3.927, "mean_bond_length_angstrom": 1.703, "formation_energy_ev_per_atom": -1.503, "static_dielectric_constant": 7.547, "refractive_index": 1.92, "tauc_gap_ev": 4.461, "bulk_modulus_gpa": 143.393, "shear_modulus_gpa": 89.272, "electronic_dielectric_constant": 3.594, "hse06_gap_between_levels_at_gamma_ev": 4.232, "failures": [], "structure_from_the_learned_potential": {"cubic_cell_side_angstrom": 10.305, "positions_angstrom": {"B": [[6.267, 4.052, 5.013], [1.938, 4.642, 10.051], [5.317, 9.874, 2.83], [5.543, 1.011, 9.045]], "N": [[0.95, 4.83, 9.241], [9.642, 6.554, 0.491], [10.013, 4.891, 3.912], [5.7, 8.646, 9.139], [0.576, 2.608, 0.7], [10.195, 0.046, 10.197], [4.008, 5.425, 6.656], [2.8, 5.114, 4.446], [8.127, 6.682, 2.446], [3.282, 7.806, 5.259], [3.309, 7.885, 8.04], [10.095, 8.331, 5.98], [4.224, 0.527, 8.558], [2.921, 4.173, 0.601], [3.328, 1.586, 0.87], [6.501, 1.766, 8.287], [3.284, 7.209, 2.589], [1.877, 1.563, 8.74], [0.653, 0.462, 4.498], [6.145, 1.405, 5.447], [5.458, 1.066, 2.703], [5.151, 9.445, 4.161], [9.028, 3.268, 6.078], [5.462, 6.519, 3.596], [5.806, 0.714, 0.124], [2.32, 10.104, 6.501], [4.99, 3.536, 4.549], [8.283, 1.823, 0.397], [0.587, 7.57, 8.622], [2.392, 9.473, 10.16], [3.438, 1.025, 4.557], [7.374, 4.486, 4.215], [9.272, 2.325, 3.159], [5.365, 8.846, 1.748], [9.289, 5.866, 7.582], [1.87, 2.955, 3.179], [1.093, 5.644, 2.163], [6.457, 4.076, 6.598], [5.056, 9.428, 6.53], [7.791, 9.032, 0.456], [1.476, 2.454, 6.11], [3.984, 2.675, 6.844]], "O": [[7.74, 9.587, 5.312], [7.949, 3.959, 8.714], [8.849, 4.321, 1.458], [5.066, 6.045, 0.916], [7.899, 8.311, 7.561], [8.973, 10.2, 2.353], [7.282, 6.722, 9.882], [2.441, 6.912, 0.126], [5.004, 4.566, 9.087], [5.409, 3.331, 1.058], [6.199, 6.469, 7.594], [9.604, 2.204, 8.457], [1.136, 0.542, 2.122], [7.751, 6.982, 5.179], [1.537, 6.259, 6.564], [9.95, 0.552, 6.821], [0.916, 8.322, 1.769]], "Si": [[4.507, 9.14, 8.051], [1.907, 7.014, 1.667], [0.659, 9.871, 5.97], [6.871, 7.556, 8.562], [7.937, 2.395, 9.114], [3.671, 4.092, 5.618], [2.642, 1.517, 7.134], [1.388, 4.667, 3.552], [10.088, 0.784, 3.123], [3.713, 9.552, 5.325], [1.893, 1.727, 4.479], [8.717, 0.102, 0.739], [3.723, 6.61, 4.114], [4.9, 7.188, 2.087], [0.213, 7.03, 7.035], [4.96, 1.781, 4.221], [8.932, 3.685, 4.326], [8.185, 7.331, 0.814], [2.119, 7.99, 9.248], [3.032, 6.879, 6.663], [10.168, 6.101, 9.257], [9.622, 5.655, 2.108], [7.162, 6.233, 3.818], [5.74, 2.362, 6.805], [6.11, 9.354, 0.314], [0.416, 1.606, 9.598], [5.349, 5.13, 7.619], [9.317, 2.814, 1.477], [10.163, 2.163, 6.721], [5.022, 1.749, 1.227], [2.991, 0.707, 9.737], [8.361, 8.258, 5.983], [8.329, 4.475, 7.183], [2.156, 2.747, 1.45], [4.605, 4.584, 0.37], [1.098, 9.702, 0.963], [6.18, 9.984, 5.408]]}}, "structure_relaxed_by_dft": {"cubic_cell_side_angstrom": 10.297, "positions_angstrom": {"B": [[6.241, 4.055, 5.0], [1.935, 4.631, 10.023], [5.323, 9.865, 2.823], [5.545, 1.004, 9.028]], "N": [[0.934, 4.787, 9.223], [9.626, 6.537, 0.485], [10.002, 4.871, 3.907], [5.702, 8.66, 9.121], [0.568, 2.597, 0.712], [10.184, 0.043, 10.189], [4.0, 5.42, 6.653], [2.792, 5.106, 4.444], [8.121, 6.675, 2.444], [3.285, 7.803, 5.251], [3.312, 7.887, 8.034], [10.094, 8.328, 5.972], [4.213, 0.537, 8.546], [2.917, 4.171, 0.588], [3.33, 1.59, 0.877], [6.506, 1.758, 8.272], [3.276, 7.2, 2.587], [1.872, 1.562, 8.748], [0.65, 0.455, 4.503], [6.152, 1.423, 5.437], [5.466, 1.063, 2.694], [5.175, 9.443, 4.157], [9.011, 3.262, 6.083], [5.452, 6.513, 3.598], [5.796, 0.715, 0.115], [2.33, 10.098, 6.5], [4.973, 3.532, 4.542], [8.276, 1.819, 0.395], [0.592, 7.558, 8.616], [2.386, 9.461, 10.161], [3.441, 1.01, 4.554], [7.361, 4.492, 4.224], [9.26, 2.316, 3.164], [5.356, 8.834, 1.744], [9.279, 5.866, 7.574], [1.87, 2.948, 3.181], [1.084, 5.634, 2.161], [6.442, 4.088, 6.592], [5.069, 9.433, 6.52], [7.781, 9.017, 0.456], [1.485, 2.457, 6.11], [3.981, 2.677, 6.842]], "O": [[7.756, 9.6, 5.306], [7.935, 3.968, 8.714], [8.83, 4.314, 1.452], [5.064, 6.04, 0.917], [7.9, 8.314, 7.552], [8.973, 10.183, 2.35], [7.269, 6.718, 9.866], [2.435, 6.895, 0.12], [5.014, 4.564, 9.079], [5.403, 3.336, 1.069], [6.182, 6.485, 7.58], [9.591, 2.212, 8.456], [1.139, 0.522, 2.13], [7.75, 6.984, 5.173], [1.537, 6.258, 6.554], [9.963, 0.559, 6.837], [0.899, 8.299, 1.757]], "Si": [[4.503, 9.142, 8.035], [1.901, 6.999, 1.663], [0.67, 9.862, 5.977], [6.866, 7.562, 8.55], [7.926, 2.403, 9.112], [3.65, 4.079, 5.623], [2.66, 1.511, 7.156], [1.383, 4.66, 3.551], [10.078, 0.776, 3.131], [3.724, 9.544, 5.318], [1.897, 1.719, 4.483], [8.703, 0.096, 0.737], [3.716, 6.598, 4.112], [4.893, 7.18, 2.087], [0.21, 7.026, 7.03], [4.96, 1.781, 4.207], [8.911, 3.674, 4.324], [8.179, 7.318, 0.809], [2.122, 7.985, 9.241], [3.033, 6.879, 6.659], [10.172, 6.083, 9.253], [9.608, 5.643, 2.107], [7.156, 6.23, 3.815], [5.737, 2.369, 6.801], [6.102, 9.349, 0.312], [0.408, 1.605, 9.596], [5.345, 5.136, 7.61], [9.303, 2.808, 1.481], [10.16, 2.174, 6.724], [5.024, 1.748, 1.226], [2.992, 0.702, 9.744], [8.363, 8.262, 5.973], [8.314, 4.48, 7.178], [2.151, 2.751, 1.451], [4.602, 4.582, 0.366], [1.084, 9.683, 0.964], [6.194, 9.994, 5.4]]}}, "notes_on_the_results": {"known_limit": "Over the 6 cells of amorphous Si₉₁B₉ oxynitride with 71% N, 3 of the 22 B atoms have only two neighbours. The learned potential's fast quench often leaves such atoms, so boron's coordination here, and the properties that depend on it, needn't be a real glass's."}, "run_times": ["melt and quench on the learned potential PET-MAD-S 1.6 (with VASP's single points, to correct its pressure), 6 runs (98 to 100 atoms): 4,266 to 7,765 s each on 4 vCPUs (AMD EPYC).", "r²SCAN+rVV10 relaxation in VASP, 6 runs (98 to 100 atoms): 158 to 350 s each on 16 vCPUs (AMD EPYC).", "r²SCAN response to a field in VASP, 4 runs (98 to 100 atoms): 655 to 765 s each on 16 vCPUs (AMD EPYC).", "r²SCAN+rVV10 force constants in VASP, 4 runs (98 to 100 atoms): 368 to 587 s each on 16 vCPUs (AMD EPYC, Intel Xeon).", "r²SCAN+rVV10 elastic constants in VASP, 6 runs (98 to 100 atoms): 485 to 1,038 s each on 16 vCPUs (AMD EPYC, Intel Xeon).", "HSE06 levels in VASP, 4 runs (98 to 100 atoms): 64 to 117 s each on 16 vCPUs (AMD EPYC, Intel Xeon).", "r²SCAN optical spectrum in VASP, 4 runs (98 to 100 atoms): 381 to 942 s each on 16 vCPUs (AMD EPYC)."]}